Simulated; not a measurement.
{"material": "amorphous Si₂₃Se₇₇", "nominal_atomic_percent": {"Se": 77.0, "Si": 23.0}, "how_its_cells_were_made": "A learned potential (a NEP) cooled 6 melts of about 100 atoms (starting temperature 1200 K) at 0.7 K/ps, under 0.3 GPa, and another, PET-MAD, annealed them. VASP, in r²SCAN+rVV10 without spin, then relaxed each glass's atoms and volume at 0 K. The melts were cooled under a load, which was chosen to bring six trial glasses near their measured densities. So fast a quench leaves more disorder than a real glass has, and the composition may really crystallise or unmix.", "cell": "Number 4 of 6. One cell's values scatter about the glass's.", "atoms_in_the_cell": {"Se": 77, "Si": 23}, "structure": {"method": "A learned potential's quench, last relaxed in r²SCAN+rVV10 by our DFT code.", "cubic_cell_side_angstrom": 14.632, "positions_angstrom": {"Se": [[3.17, 4.82, 1.33], [14.53, 4.94, 5.82], [0.45, 2.77, 2.85], [1.74, 5.88, 4.84], [6.37, 2.9, 6.93], [1.75, 12.37, 0.26], [0.46, 3.15, 10.85], [1.38, 14.04, 4.66], [2.58, 9.04, 0.86], [11.4, 8.82, 12.6], [10.78, 1.33, 1.15], [7.93, 7.15, 4.26], [8.54, 7.39, 7.82], [3.52, 10.32, 12.06], [0.56, 11.63, 9.92], [11.84, 4.82, 2.64], [11.62, 10.32, 3.81], [4.0, 11.65, 3.51], [14.03, 14.59, 11.99], [12.32, 5.47, 13.11], [5.64, 11.31, 0.18], [3.63, 1.29, 2.49], [13.13, 12.7, 6.52], [1.83, 5.8, 13.18], [13.37, 3.63, 14.14], [1.45, 6.5, 10.92], [12.95, 1.49, 5.84], [10.11, 3.41, 2.01], [1.13, 9.56, 6.94], [10.71, 9.54, 5.81], [9.07, 3.7, 9.12], [6.71, 13.87, 8.08], [12.15, 6.91, 8.05], [12.32, 9.2, 7.47], [8.44, 2.01, 6.18], [10.58, 0.27, 12.52], [5.6, 2.0, 14.35], [8.77, 13.64, 11.73], [4.05, 11.48, 8.59], [6.71, 14.1, 2.59], [12.36, 11.61, 14.52], [9.17, 13.0, 5.67], [1.25, 8.96, 4.66], [2.19, 4.51, 9.96], [6.61, 10.33, 6.45], [5.43, 7.73, 1.67], [8.89, 6.76, 0.53], [13.1, 13.74, 2.77], [3.18, 9.33, 8.04], [3.59, 4.42, 5.51], [6.71, 4.29, 2.22], [5.62, 5.42, 9.38], [2.92, 13.98, 11.09], [11.83, 11.8, 10.67], [8.95, 5.12, 4.94], [1.83, 1.96, 13.96], [10.78, 14.19, 2.68], [5.73, 14.37, 4.72], [0.66, 0.53, 8.44], [8.75, 3.21, 12.98], [5.6, 5.28, 13.14], [13.33, 8.11, 1.23], [7.65, 10.5, 2.94], [11.25, 5.31, 4.93], [8.98, 11.02, 8.97], [11.7, 4.5, 11.05], [8.58, 6.59, 11.53], [5.92, 2.1, 10.71], [0.21, 9.39, 12.67], [11.25, 8.57, 2.26], [0.55, 10.87, 3.41], [2.55, 2.42, 6.06], [8.19, 8.8, 14.14], [8.9, 11.73, 13.12], [6.18, 8.83, 10.04], [11.49, 0.49, 9.05], [14.25, 5.9, 7.99]], "Si": [[0.78, 13.87, 10.31], [5.97, 11.94, 2.35], [12.05, 14.04, 11.01], [13.21, 0.07, 7.63], [7.88, 12.05, 7.3], [7.56, 14.55, 6.08], [9.44, 4.5, 11.23], [7.27, 6.5, 2.16], [1.96, 1.52, 4.04], [2.36, 11.01, 2.02], [5.23, 4.16, 0.46], [6.49, 3.23, 12.64], [2.76, 11.77, 10.45], [6.75, 9.52, 1.09], [7.31, 6.9, 9.68], [0.75, 3.77, 13.04], [11.07, 11.08, 12.7], [2.23, 2.74, 1.42], [7.55, 9.39, 8.29], [6.81, 3.49, 9.12], [13.73, 14.2, 4.89], [1.95, 10.37, 13.76], [13.04, 9.48, 14.06]]}}, "density": {"method": "The volume that VASP's r²SCAN+rVV10 gave after the learned potential's quench.", "known_error": "It was about 4% under the measured density in 32 chalcogenide glasses and films.", "g_per_cm3": 3.57}, "thermal_conductivity": {"method": "Calculated by the harmonic theory of Allen and Feldman, in r²SCAN+rVV10 without spin, by our plane-wave PAW DFT code. That relaxed the cell's atoms again at its volume, to 0.003 eV/Å, and found its force constants by perturbation theory, at 300 eV and Γ. They were interpolated to 4×4×4 wavevectors, with the long-ranged forces of the Born charges. A mode's diffusivity sums its couplings to the others by the heat flux, and we gave that sum's delta function a Gaussian's standard deviation of 0.43 meV, which is four spacings of the lower half of the modes. The modes have Bose–Einstein statistics, and the structure is frozen at every temperature. Anharmonicity, the long free paths of sound waves, any electrons' heat and a film's interfaces are left out.", "known_error": "It usually reads low, and it failed its check on changes. For about 35 chalcogenide glasses and films at room temperature, it gave a median of about 0.75 of the measured value, and 0.6 to 1.15 for eight in ten. Most bulk selenides read about 0.7, as did Ge₂Sb₂Te₅, the best-measured film, while one laboratory's films and two Te-rich glasses mostly read high. It followed the changes among bulk Ge–Ga–Se glasses, but among like tellurides it did worse than assuming none. Other temperatures are unchecked, and many such glasses soften or crystallise below 600 K.", "at_300_k_w_per_m_k": 0.134, "along_x_y_and_z_at_300_k_w_per_m_k": [0.123, 0.126, 0.152], "by_temperature_w_per_m_k": {"100 K": 0.112, "150 K": 0.122, "200 K": 0.128, "250 K": 0.131, "300 K": 0.134, "400 K": 0.136, "500 K": 0.138, "600 K": 0.139}}, "dielectric_response": {"method": "Perturbation theory in r²SCAN+rVV10 by our DFT code, on one shifted k-point, with the ions' part from the harmonic modes at Γ. One soft mode can dominate that part in a cell.", "known_error": "These weren't checked against measurements, and defect levels in a quenched cell's gap can inflate them. In 99 chalcogenide cells the electronic constant was a median 6% above that of a method in VASP, and the static one 9%.", "electronic_dielectric_constant": 5.08, "static_dielectric_constant": 6.1, "mean_born_charges_e": {"Se": -0.66, "Si": 2.22}}, "run_times": ["r²SCAN+rVV10 relaxation, perturbation theory with a field and Allen–Feldman sums in our DFT code (100 atoms): 975 s on 16 vCPUs (AMD EPYC)."]}